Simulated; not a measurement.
{"title": "A matched pair for the selective deposition of HfO₂: HfCl₄, with AcOH as the inhibitor, on oxidised Ru and on SiO₂", "precursor": "HfCl₄ [hafnium tetrachloride]", "inhibitor": "AcOH [acetic acid]", "co-reactant": "H₂O [water]", "series": ["Selective deposition: HfCl₄ [hafnium tetrachloride], after AcOH [acetic acid], on two surfaces. The first is each member in turn, and the second is amorphous SiO₂ with 4.1 OH per nm²", "Selective deposition: HfCl₄ [hafnium tetrachloride], after each inhibitor, on two surfaces. The first is a disordered RuO₂ layer on Ru(0001), with 3.8 OH per nm² (a model of ruthenium's native oxide), and the second is amorphous SiO₂ with 4.1 OH per nm²"], "method": "Plane-wave PAW DFT, on periodic slabs. Learned potentials quenched any glass and proposed the poses and paths, and r²SCAN+rVV10 refined the lowest, so it gives the structures, bond lengths and charges. The other functionals' energies are single points on those structures, with hybrids only where the slab has a gap. A lower pose or path may exist, and only a few sorts of first reaction were searched. On a layer those were up to three sorts at what is left of the surface, and one attack on the inhibitor.", "known_errors": "Such calculations failed our test of whether they predict a measured selectivity. A kinetic rule, which we fixed beforehand, turned their energies into a call of growth on one surface, on the other, or with no selectivity. It was right for 22 of 50 published cases (44%), where always saying “no selectivity” is right for 25. Of the 25 selective cases it got 6 and had 3 backwards, and it called 9 of the other 25 selective. Where all the functionals agreed it was right for 19 of 38. On 24 further cases it got 11, as does that same guess. This tests the slabs, the energies and that rule together, and says nothing of any one energy's accuracy. The simpler comparisons of rates that are given here weren't tested themselves, and neither they nor the methods' agreement should be read as a forecast of whether or where a film grows. Each surface is one small, ideal patch, which is taken to stay as it is. A rate is that of the most reactive site that was found, however scarce, so a face with few such sites can seem as reactive as one with many. Steps, grain boundaries, dirt, later reactions, the precursor's decomposition in the gas and the growth of nuclei are left out, so a ratio of first steps' rates isn't a film's selectivity. This method's transition states missed our check against measurements: r²SCAN+rVV10 put 18 of 19, mostly of small molecules on silicon and metals, lower against the gas than experiments do, and was off by 0.38 eV on average (76% of their mean size, or 3.7 decades in a rate at 250 °C), and rev-vdW-DF2 by 0.30 eV (59%). A second check judged r²SCAN+rVV10's mean errors by pass marks that we fixed beforehand. Its measurements are mostly of small molecules, and its desorptions mostly of weakly bound ones, near 200 K. The 55 free-energy barriers to desorption from metals were 22% off, mostly too high, which passes, but is no better than guessing one value for all (rev-vdW-DF2 was 30% off, mostly too low, and misses). Without Au and Ag r²SCAN+rVV10's error is 32%, which would miss. The 31 on bare oxides and graphite were 18% off, which passes (rev-vdW-DF2 was 29% off, and misses). The 20 prefactors of desorption were 1.5 decades off, mostly too high, which only just passes, but is no better than guessing one value for all. The 16 free-energy barriers to a first reaction on metals were 26% off, mostly too low, which misses (rev-vdW-DF2 was 26% off, mostly too low, and misses). The 14 free-energy barriers to a layer's decomposition on metals were 51% off, mostly too high, which misses, and is no better than guessing one value for all (rev-vdW-DF2 was 50% off, and misses). The worst was four times too high, in a perfect layer that left its fragments no free site, and 3 more layers gave no value. The 10 chances that a precursor reacts at a collision were 4.2 decades off, too high in 8, which misses, and is no better than guessing one value for all (rev-vdW-DF2 was 4.0 decades off, too high in 8, and misses). About half of those references are our estimates from the dose that saturates a face, whereas the calculation is for its best site. The 12 chances that H₂ or CH₄ reacts at a collision with a metal were 1.6 decades off, too high in 12, which passes (rev-vdW-DF2 was 1.0 decades off, too high in 10, and passes). The 43 full layers' densities were 27% off, which misses. On metals the outcome was right for 42 of 43 molecules that react on heating, and 18 of 27 that leave whole, which misses. Another 5 of its slowest cases hadn't ended. No rate was checked for a precursor of Mo, Ru or Hf, on a native oxide, or for any precursor on a layer. The SiO₂ slab isn't in its lowest form. The values here count from the slab as it was prepared, unless they say otherwise.", "definitions": "Energies are electronic ones, in eV, with no zero-point term. A binding energy, a top and a reaction energy count from the surface and the molecule apart, and are negative where they lie lower. A reaction's top is its highest saddle, or what stands in for one, and its products may lie higher still. Its barrier is that top above the whole molecule's bound state, as it's given. No barrier was searched between that state and the gas or a path's start, so the desorption barrier is taken as the binding's size. A reaction's values are those of the site where its path was followed, and its product may lie lower at another. A table of the fastest reaction's rates takes each method's own fastest at each temperature. But on a layer each reaction's way in from the gas was followed too, and gives the top where it's the harder step. A layer's loss counts from the intact layer, with any co-reactant apart. It's that of one of the better-held molecules, so a weaker one may go sooner, and the last ones later. A method that has no value for it is given r²SCAN+rVV10's in the fates. Those and the uptakes are a freshly dosed layer's, before any co-reactant. A star marks what is bound to the surface, and ·H a molecule or ligand that has taken up a hydrogen.", "rates": {"about": "Rates are by transition-state theory, from each named method's energies on r²SCAN+rVV10's structures, with a value for each temperature. The spread is the range of the methods' logarithms. rev-vdW-DF2 and optB88-vdW are close kin, so their agreement shows little. Gases are ideal, with their translation, rigid rotation, symmetry number and spin. Calculated vibrations are r²SCAN+rVV10's harmonic ones, of the whole molecule and of the surface's light atoms that it engages. A small imaginary one counts as real, and any under 50 cm⁻¹ is raised to that. Vibrations from the clean face are r²SCAN+rVV10's harmonic ones for the same sort of state without the inhibitor, so they leave out any entropy that crowding takes. Estimated vibrations come from a rule of ours, which turns a gas's rigid motions into soft vibrations and is fitted to calculated ones, so their prefactors are only typical ones. On 919 calculated states, most of them outside that fit, it misses the free energy's thermal part by 12% on average (about 13-fold in a rate at 280 °C), and by far more with bulky ligands, so it's shifted to match a like calculated state where there is one. Every site is taken to cover 0.2 nm², to match the calculated one, to ignore its neighbours and to trap each molecule that strikes it while it's empty. Desorption follows from that by detailed balance. “At once” marks a constant over kT/h, about 10¹³ s⁻¹, where this theory fails and no spread is given. A reaction's rate is how fast an unreacted site is converted for good, if that were its only reaction. A product can fall back until its by-product leaves, or until a further step uses it up, which is assumed to take a second. Only the time that a site spends unreacted is counted, so a rate can exceed that step's. A reaction with no barrier, whose product lies below the bound molecule, is taken straight from the gas, with no wait as that molecule, so its rate is an upper limit. A layer's group that leaves as a molecule counts as lost only once it's in the gas. The rate includes the wait for a molecule, so it can't exceed the collisions, and methods that all reach that limit may still differ on the barrier. Tunnelling, other conformers and a weakly bound molecule's free gliding are left out, so the spread isn't the whole error. These are single steps on an ideal face, and not rates of growth.", "celsius": [150, 250, 350], "pressures_Pa": {"inhibitor": 100, "co-reactant": 100}}, "surfaces": {"oxidised Ru": {"is": "a disordered RuO₂ layer on Ru(0001), with 3.8 OH per nm² (a model of ruthenium's native oxide)", "note": "This is one patch of 1.6 nm², whose sites differ from each other and from other patches', and it has many forms of much the same energy. Its thickness and oxygen content were set, and not calculated. In r²SCAN+rVV10 some of its Ru have weak moments, which weren't checked against a measurement.", "work_function_eV": {"r²SCAN+rVV10": 5.54}}, "SiO₂": {"is": "amorphous SiO₂ with 4.1 OH per nm²", "note": "This is one patch of 1.5 nm² of one glass, whose sites differ from each other and from other patches'. It has strained small rings, and hollows about 5 Å deep.", "slab's_band_edges_from_the_vacuum_eV": {"r²SCAN+rVV10": {"highest_filled": -8.15, "lowest_empty": -1.93}, "HSE06-D3(BJ)": {"highest_filled": -9.09, "lowest_empty": -1.75}}}}, "precursor_on_the_clean_surfaces": {"SiO₂": {"cell": "1.45 nm², 101 atoms before the gas, 1×1 k-points and 540 eV", "whole_molecule": {"held_by": "2 bonds between its Hf and the face's O and 2 hydrogen bonds between its Cl and the face's H", "shortest_distances_Å": {"its Hf to the face's O": 2.32, "its Cl to the face's H": 2.36}, "its_most_stretched_bond": "Hf–Cl, by 6%", "bader_charge_of_the_bound_molecule_e": -0.04, "binding_energy_eV": {"r²SCAN+rVV10": -1.32, "rev-vdW-DF2": -1.03, "optB88-vdW": -1.28, "HSE06-D3(BJ)": -1.36, "ωB97M-V": -1.44, "spread": "0.41 eV (31%)"}, "vibrations": "calculated", "desorption": {"log10_prefactor_per_second_at_250_C": 17.4, "log10_rate_constant_per_second": {"r²SCAN+rVV10": [3.0, 5.7, 7.6], "rev-vdW-DF2": [6.4, 8.5, 9.9], "optB88-vdW": [3.5, 6.2, 8.0], "HSE06-D3(BJ)": [2.5, 7.3], "ωB97M-V": [1.6, 4.6, 6.7]}}}, "fastest_reaction_by_r²SCAN+rVV10_at_250_C": {"equation": "O–H* + HfCl₄ → O–HfCl₃* + HCl", "sort": "exchange of its Cl with the face's O–H", "lengths_at_its_top_Å": {"O–H, parting": 1.39, "H–Cl, forming": 1.43, "Hf–O, forming": 2.1}, "reaction_energy_with_the_by_product_in_the_gas_eV": {"r²SCAN+rVV10": -0.56, "rev-vdW-DF2": -0.43, "optB88-vdW": -0.59, "HSE06-D3(BJ)": -0.66, "ωB97M-V": -0.67, "spread": "0.24 eV (43%)"}, "desorption_barrier_of_the_by_product_eV": {"r²SCAN+rVV10": 0.5, "rev-vdW-DF2": 0.4, "optB88-vdW": 0.49, "HSE06-D3(BJ)": 0.43, "ωB97M-V": 0.49, "spread": "0.10 eV (20%)"}, "vibrations": "calculated", "log10_prefactor_per_second_at_250_C": 12.5}}}, "inhibitor_on_the_clean_surfaces": {"oxidised Ru": {"cell": "1.57 nm², 132 atoms before the gas, 1×1 k-points and 540 eV", "whole_molecule": {"held_by": "1 bond between its O and the face's Ru and 1 hydrogen bond between its H and the face's O", "shortest_distances_Å": {"its O to the face's Ru": 2.14, "its H to the face's O": 1.61}, "its_most_stretched_bond": "O–H, by 4%", "bader_charge_of_the_bound_molecule_e": 0.11, "binding_energy_eV": {"r²SCAN+rVV10": -1.51, "rev-vdW-DF2": -1.23, "optB88-vdW": -1.36, "spread": "0.28 eV (19%)"}, "vibrations": "calculated", "desorption": {"log10_prefactor_per_second_at_250_C": 17.7, "log10_rate_constant_per_second": {"r²SCAN+rVV10": [0.8, 4.0, 6.2], "rev-vdW-DF2": [4.1, 6.7, 8.5], "optB88-vdW": [2.5, 7.4]}}}, "fastest_reaction_by_r²SCAN+rVV10_at_250_C": {"equation": "OH* + AcOH → OAc* + H₂O", "doubts": ["Some of these results are doubtful; see the notes after them."], "sort": "condensation of its O–H with the face's O–H group", "desorption_barrier_of_the_by_product_eV": {"r²SCAN+rVV10": 0.83, "rev-vdW-DF2": 0.75, "optB88-vdW": 0.83, "spread": "0.08 eV (10%)"}, "vibrations": "calculated", "notes_on_the_results": {"doubts": ["No barrier was found on the path to its product, so its rate is an upper limit."]}}, "other_reactions": [{"equation": "AcOH → OAc* + H*, by O–H scission", "doubts": ["Some of these results are doubtful; see the notes after them."], "r²SCAN+rVV10": {"reaction_energy_eV": -1.51}, "notes_on_the_results": {"doubts": ["At 250 °C its product mostly falls back.", "Another proposed path, which might be lower, came to nothing in DFT.", "Its saddle is very loose, or another motion's."]}}]}, "SiO₂": {"cell": "1.45 nm², 101 atoms before the gas, 1×1 k-points and 540 eV", "whole_molecule": {"held_by": "2 hydrogen bonds between its O and the face's H and 1 hydrogen bond between its H and the face's O", "shortest_distances_Å": {"its O to the face's H": 1.74, "its H to the face's O": 1.82}, "bader_charge_of_the_bound_molecule_e": 0.03, "binding_energy_eV": {"r²SCAN+rVV10": -1.1, "rev-vdW-DF2": -1.05, "optB88-vdW": -1.18, "HSE06-D3(BJ)": -1.12, "ωB97M-V": -1.06, "spread": "0.13 eV (12%)"}, "vibrations": "calculated", "desorption": {"log10_prefactor_per_second_at_250_C": 17.8, "log10_rate_constant_per_second": {"r²SCAN+rVV10": [5.9, 8.2, 9.7], "rev-vdW-DF2": [6.5, 8.7, 10.1], "optB88-vdW": [4.9, 7.4, 9.0], "HSE06-D3(BJ)": [5.7, 8.0, 9.6], "ωB97M-V": [6.4, 8.6]}}}, "fastest_reaction_by_r²SCAN+rVV10_at_250_C": {"equation": "OH* + AcOH → OAc* + H₂O", "sort": "condensation of its O–H with the face's O–H group", "lengths_at_its_top_Å": {"O–H, parting": 1.17, "Si–O, parting": 1.78, "H–O, forming": 1.22, "Si–O, forming": 1.84}, "the_same_with_the_product_settled_to_a_lower_form_which_the_rates_do_not_use_eV": {"r²SCAN+rVV10": -0.14, "rev-vdW-DF2": -0.14, "optB88-vdW": -0.2, "HSE06-D3(BJ)": -0.17, "ωB97M-V": -0.16, "spread": "0.06 eV (43%)"}, "desorption_barrier_of_the_by_product_eV": {"r²SCAN+rVV10": 0.55, "rev-vdW-DF2": 0.53, "optB88-vdW": 0.59, "HSE06-D3(BJ)": 0.54, "ωB97M-V": 0.48, "spread": "0.11 eV (20%)"}, "vibrations": "calculated", "log10_prefactor_per_second_at_250_C": 12.2}, "other_reactions": [{"equation": "AcOH → OAc* + H*, by O–H scission, opening one of the face's Si–O bonds", "doubts": ["Its top is the highest structure on the lowest way through all that DFT's search calculated, and may be no true saddle.", "Some of these results are doubtful; see the notes after them."], "r²SCAN+rVV10": {"reaction_energy_eV": -0.92}, "notes_on_the_results": {"doubts": ["At 250 °C its product mostly falls back.", "Its top has no imaginary vibration among the atoms that were moved, so it's very flat, or needs more of the face to move."]}}]}}, "inhibitor_layers": {"oxidised Ru": {"form": "a layer of C₂H₃O₂ from AcOH, held by O–Ru bonds, in place of some of the face's OH (AcOH + OH* → C₂H₃O₂* + H₂O)", "doubts": ["Some of these results are doubtful; see the notes after them."], "molecules_in_the_cell": 6, "molecules_per_nm2": 3.8, "height_Å": 2.7, "bonds_to_the_face": {"O–Ru": {"for_each_molecule": 2.3, "mean_Å": 2.13}}, "share_of_the_face_hidden_from_above": 0.63, "widest_opening_from_above_Å": 4.7, "widest_opening_with_one_missing_Å": 4.7, "energy_of_adding_the_first_eV": {"r²SCAN+rVV10": -1.12, "rev-vdW-DF2": -1.0, "optB88-vdW": -1.07, "spread": "0.12 eV (11%)"}, "loss_by_heat": {"equation": "C₂H₃O₂* → C₂H₃O* + O*", "doubts": ["An acid's layer on a metal may also decompose by C–H scission, which wasn't searched, and so may go far sooner than this.", "Some of these results are doubtful; see the notes after them."], "reaction_energy_eV": {"r²SCAN+rVV10": 1.71, "rev-vdW-DF2": 1.51, "optB88-vdW": 1.54, "spread": "0.20 eV (12%)"}, "vibrations": "estimated", "log10_rate_of_crossing_its_top_per_molecule_per_second": {"r²SCAN+rVV10": [-11.2, -6.4, -3.2], "rev-vdW-DF2": [-9.2, -4.8, -1.9], "optB88-vdW": [-9.7, -5.2]}, "notes_on_the_results": {"doubts": ["By r²SCAN+rVV10 at 250 °C its product mostly falls back, so its rate of crossing is an upper limit on its decomposing by this path.", "In C₂H₃O₂* → C₂H₃O* + O* nothing was followed to the gas. Its products lie where the path ended, which may be far above their lowest places. So the molecule may decompose nearly as fast as it crosses that top.", "A path with a saddle 0.18 eV lower was passed over, for its poorer product or its other stages.", "The layer is crowded, in that its weakest molecule gains 0.8 eV less than a lone one in r²SCAN+rVV10. Any one molecule's loss can relieve that, so a fast loss may only thin the layer."]}}, "loss_by_H₂O": {"equation": "C₂H₃O₂* + H₂O → AcOH + OH*", "doubts": ["An estimate of a top's vibrations is raised by 0.13 eV at 500 K, which is the median excess of the calculated ones in like losses.", "Some of these results are doubtful; see the notes after them."], "reaction_energy_with_the_by_product_in_the_gas_eV": {"r²SCAN+rVV10": 0.96, "rev-vdW-DF2": 0.83, "optB88-vdW": 1.0, "spread": "0.17 eV (18%)"}, "the_same_with_the_product_settled_to_a_lower_form_which_the_rates_do_not_use_eV": {"r²SCAN+rVV10": 0.77, "rev-vdW-DF2": 0.54, "optB88-vdW": 0.73, "spread": "0.23 eV (30%)"}, "vibrations": "calculated and estimated", "notes_on_the_results": {"doubts": ["The layer is crowded, in that its weakest molecule gains 0.8 eV less than a lone one in r²SCAN+rVV10. Any one molecule's loss can relieve that, so a fast loss may only thin the layer."]}}, "notes_on_the_results": {"doubts": ["Its first molecule's energy is -1.12 eV in r²SCAN+rVV10, where the separate calculation of its reactions on the clean face gave -0.43, at another site or in another pose or cell.", "The single point of the cell with 3 molecules lies 0.06 eV above its relaxation's last energy, so the two are in unlike electronic states.", "The program warned of the cell with 3 molecules (lower energy magnetic state).", "The program warned of the cell with 4 molecules (lower energy magnetic state)."]}}, "SiO₂": {"form": "a layer of C₂H₃O₂ from AcOH, held by O–Si bonds, in place of some of the face's OH (AcOH + OH* → C₂H₃O₂* + H₂O)", "molecules_in_the_cell": 5, "molecules_per_nm2": 3.4, "bonds_to_the_face": {"O–Si": {"for_each_molecule": 1.0, "mean_Å": 1.65}}, "hydrogen_bonds": {"the face's O–H to its O": {"for_each_molecule": 0.2, "mean_Å": 1.73}}, "share_of_the_face_hidden_from_above": 0.6, "widest_opening_with_one_missing_Å": 7.0, "face's_protons_left_in_the_cell": {"O–H": 1}, "energy_of_adding_the_first_eV": {"r²SCAN+rVV10": -0.14, "rev-vdW-DF2": -0.14, "optB88-vdW": -0.2, "HSE06-D3(BJ)": -0.17, "ωB97M-V": -0.16, "spread": "0.06 eV (43%)"}, "loss_by_heat": {"equation": "C₂H₃O₂* + H* → AcOH", "doubts": ["Some of these results are doubtful; see the notes after them."], "reaction_energy_with_the_by_product_in_the_gas_eV": {"r²SCAN+rVV10": 1.58, "rev-vdW-DF2": 1.35, "optB88-vdW": 1.54, "HSE06-D3(BJ)": 1.57, "ωB97M-V": 1.6, "spread": "0.25 eV (16%)"}, "vibrations": "calculated", "log10_rate_per_molecule_per_second": {"r²SCAN+rVV10": [0.2, 3.3, 5.2], "rev-vdW-DF2": [2.6, 4.8, 6.3], "optB88-vdW": [0.8, 3.9, 5.8], "HSE06-D3(BJ)": [0.0, 4.6], "ωB97M-V": [0.0, 3.3, 5.2]}, "notes_on_the_results": {"doubts": ["The step C₂H₃O₂* + H* → AcOH uses up a cell's 1 remaining acidic H, so by itself it can take at most 1 of its 5 molecules, and only thins the layer.", "The layer is crowded, in that its weakest molecule gains 0.3 eV less than a lone one in r²SCAN+rVV10. Any one molecule's loss can relieve that, so a fast loss may only thin the layer."]}}, "loss_by_H₂O": {"equation": "C₂H₃O₂* + H₂O → AcOH + OH*", "doubts": ["Some of these results are doubtful; see the notes after them."], "reaction_energy_with_the_by_product_in_the_gas_eV": {"r²SCAN+rVV10": 0.1, "rev-vdW-DF2": 0.1, "optB88-vdW": 0.23, "HSE06-D3(BJ)": 0.15, "ωB97M-V": 0.18, "spread": "0.13 eV (130%)"}, "vibrations": "calculated", "notes_on_the_results": {"doubts": ["One of its bonds parts where no saddle was located, so its saddle is that of another stage.", "The layer is crowded, in that its weakest molecule gains 0.3 eV less than a lone one in r²SCAN+rVV10. Any one molecule's loss can relieve that, so a fast loss may only thin the layer."]}}}}, "precursor_on_a_full_layer": {"oxidised Ru": {"cell": "1.57 nm², with 162 atoms in the slab and its layer, 1×1 k-points and a cutoff of 540 eV", "not_searched": ["The layer leaves no site for exchange of its Cl with the face's O–H.", "The products of scission of its Hf–Cl bond didn't keep their bonds as DFT relaxed them."], "whole_molecule": {"held_by": "bonding of its Hf to an inhibitor's O, bonding of its Hf to the face's O and bonding of its Cl to the face's Ru", "shortest_distances_Å": {"its Cl to the face's Ru": 2.48, "its Hf to the face's O": 2.19, "its Hf to an inhibitor's O": 2.17}, "height_of_its_Hf_above_the_undisturbed_layer's_highest_heavy_atom_Å": -1.8, "bader_charge_of_the_bound_molecule_e": 0.11, "binding_energy_eV": {"r²SCAN+rVV10": -2.11, "rev-vdW-DF2": -1.6, "optB88-vdW": -1.88, "spread": "0.51 eV (24%)"}, "vibrations": "estimated", "desorption": {"log10_prefactor_per_second_at_250_C": 18.7, "log10_rate_constant_per_second": {"r²SCAN+rVV10": [-0.7, 2.4], "rev-vdW-DF2": [0.7, 4.2, 6.5], "optB88-vdW": [-2.6, 1.5, 4.2]}}}, "fastest_reaction_by_r²SCAN+rVV10_at_250_C": {"equation": "HfCl₄ → its products* (Hf–Cl parted)", "doubts": ["Some of these results are doubtful; see the notes after them."], "sort": "the reaction of a pose as DFT relaxed it", "reaction_energy_eV": {"r²SCAN+rVV10": -2.32, "rev-vdW-DF2": -1.84, "optB88-vdW": -2.15, "spread": "0.48 eV (21%)"}, "vibrations": "estimated", "notes_on_the_results": {"doubts": ["No barrier was found on the path to its product, so its rate is an upper limit.", "That nothing hinders its way from the gas is the learned potential's finding alone."]}}}, "SiO₂": {"note": "These take the layer as given, though r²SCAN+rVV10 doesn't show it to stay at 150 or 250 or 350 °C.", "cell": "1.45 nm², with 126 atoms in the slab and its layer, 1×1 k-points and a cutoff of 540 eV", "whole_molecule": {"held_by": "bonding of its Hf to an inhibitor's O", "shortest_distances_Å": {"its Hf to an inhibitor's O": 2.26}, "height_of_its_Hf_above_the_undisturbed_layer's_highest_heavy_atom_Å": -0.5, "bader_charge_of_the_bound_molecule_e": -0.06, "binding_energy_eV": {"r²SCAN+rVV10": -1.36, "rev-vdW-DF2": -1.12, "optB88-vdW": -1.37, "HSE06-D3(BJ)": -1.37, "ωB97M-V": -1.45, "spread": "0.33 eV (24%)"}, "vibrations": "estimated", "desorption": {"log10_prefactor_per_second_at_250_C": 17.8, "log10_rate_constant_per_second": {"r²SCAN+rVV10": [1.6, 4.7, 6.8], "rev-vdW-DF2": [7.1, 8.8], "optB88-vdW": [1.6, 4.7, 6.8], "HSE06-D3(BJ)": [1.5, 4.6, 6.7], "ωB97M-V": [0.6, 3.9, 6.1]}}}, "fastest_reaction_by_r²SCAN+rVV10_at_250_C": {"equation": "O–H* + HfCl₄ → O–HfCl₃* + HCl", "sort": "exchange of its Cl with the face's O–H", "lengths_at_its_top_Å": {"O–H, parting": 1.53, "H–Cl, forming": 1.38, "Hf–O, forming": 2.15}, "reaction_energy_with_the_by_product_in_the_gas_eV": {"r²SCAN+rVV10": -0.24, "rev-vdW-DF2": -0.1, "optB88-vdW": -0.3, "HSE06-D3(BJ)": -0.29, "ωB97M-V": -0.39, "spread": "0.29 eV (121%)"}, "vibrations": "calculated and from the clean face and estimated", "log10_prefactor_per_second_at_250_C": 13.1, "notes_on_the_results": {"doubts": ["In DFT its products didn't keep the equation's bonds while they lay together on the surface, so only their energy apart is given."]}}, "other_reactions": [{"equation": "[C₂H₃O₂]* + HfCl₄ → Cl* + [C₂H₃O₂]HfCl₃, where the inhibitor's group is in square brackets", "doubts": ["Some of these results are doubtful; see the notes after them."], "r²SCAN+rVV10": {"reaction_energy_with_the_by_product_in_the_gas_eV": 0.09}, "notes_on_the_results": {"doubts": ["Its saddle wasn't followed down to the reactants and the products.", "Its saddle is so flat that the precursor's and the reacting atoms' vibrations show no unstable mode, so it may be only a shoulder.", "In the learned potential its products didn't keep the equation's bonds while they lay together on the surface, so only their energy apart is given.", "Other bonds changed too, or an inhibitor was pushed up, and the energies include that."]}}]}}, "precursor_on_a_layer_with_one_molecule_missing": {"oxidised Ru": {"cell": "1.57 nm², with 157 atoms in the slab and its layer, 1×1 k-points and a cutoff of 540 eV", "doubts": ["Some of these results are doubtful; see the notes after them."], "whole_molecule": {"held_by": "bonding of its Hf to the face's O, bonding of its Cl to the face's Ru and hydrogen bonding of its Cl to the face's H", "shortest_distances_Å": {"its Cl to the face's H": 2.48, "its Cl to the face's Ru": 2.44, "its Hf to the face's O": 1.97}, "height_of_its_Hf_above_the_undisturbed_layer's_highest_heavy_atom_Å": -1.4, "bader_charge_of_the_bound_molecule_e": 0.0, "binding_energy_eV": {"r²SCAN+rVV10": -1.86, "rev-vdW-DF2": -1.44, "optB88-vdW": -1.7, "spread": "0.42 eV (23%)"}, "vibrations": "estimated", "desorption": {"log10_prefactor_per_second_at_250_C": 18.7, "log10_rate_constant_per_second": {"r²SCAN+rVV10": [-2.4, 1.6, 4.4], "rev-vdW-DF2": [2.6, 5.7, 7.8], "optB88-vdW": [-0.5, 3.2, 5.7], "spread": [5.0, 4.1, 3.4]}}}, "other_reactions": [{"equation": "HfCl₄ → HfCl₃* + Cl*", "doubts": ["Some of these results are doubtful; see the notes after them."], "r²SCAN+rVV10": {"reaction_energy_eV": -1.53}, "notes_on_the_results": {"doubts": ["At 250 °C its product mostly falls back.", "The search met a form of the layer that lies 0.27 eV below the one that it was given, and its energies count from that.", "Other bonds changed too, or an inhibitor was pushed up, and the energies include that."]}}, {"equation": "[C₂H₃O₂]* + HfCl₄ → Cl* + [C₂H₃O₂]HfCl₃*, where the inhibitor's group is in square brackets", "r²SCAN+rVV10": {"reaction_energy_eV": -1.75}, "notes_on_the_results": {"doubts": ["At 250 °C its product mostly falls back.", "The search met a form of the layer that lies 0.27 eV below the one that it was given, and its energies count from that."]}}], "notes_on_the_results": {"doubts": ["The search met a form of the layer that lies 0.27 eV below the one that it was given, and its energies count from that.", "Other bonds changed too, or an inhibitor was pushed up, and the energies include that.", "The precursor binds less strongly here than on the full layer. That layer's pose was tried here too, less the missing molecule, and did worse than there."]}}, "SiO₂": {"note": "These take the layer as given, though r²SCAN+rVV10 doesn't show it to stay at 150 or 250 or 350 °C.", "cell": "1.45 nm², with 121 atoms in the slab and its layer, 1×1 k-points and a cutoff of 540 eV", "whole_molecule": {"held_by": "bonding of its Hf to an inhibitor's O", "shortest_distances_Å": {"its Hf to an inhibitor's O": 2.29}, "height_of_its_Hf_above_the_undisturbed_layer's_highest_heavy_atom_Å": -0.5, "bader_charge_of_the_bound_molecule_e": -0.04, "binding_energy_eV": {"r²SCAN+rVV10": -1.27, "rev-vdW-DF2": -1.01, "optB88-vdW": -1.25, "HSE06-D3(BJ)": -1.24, "ωB97M-V": -1.35, "spread": "0.34 eV (27%)"}, "vibrations": "estimated", "desorption": {"log10_prefactor_per_second_at_250_C": 17.7, "log10_rate_constant_per_second": {"r²SCAN+rVV10": [2.7, 5.5, 7.5], "rev-vdW-DF2": [5.7, 8.0, 9.6], "optB88-vdW": [2.9, 5.7, 7.6], "HSE06-D3(BJ)": [3.0, 5.8], "ωB97M-V": [1.7, 4.8, 6.8]}}}, "fastest_reaction_by_r²SCAN+rVV10_at_250_C": {"equation": "O–H* + HfCl₄ → O–HfCl₃* + HCl", "sort": "exchange of its Cl with the face's O–H", "lengths_at_its_top_Å": {"O–H, parting": 1.53, "H–Cl, forming": 1.36, "Hf–O, forming": 2.08}, "reaction_energy_with_the_by_product_in_the_gas_eV": {"rev-vdW-DF2": -0.32, "optB88-vdW": -0.49, "HSE06-D3(BJ)": -0.51, "ωB97M-V": -0.57}, "desorption_barrier_of_the_by_product_eV": {"rev-vdW-DF2": 0.23, "optB88-vdW": 0.32}, "vibrations": "calculated and from the clean face and estimated", "log10_prefactor_per_second_at_250_C": 13.1}, "other_reactions": [{"equation": "[C₂H₃O₂]* + HfCl₄ → Cl* + [C₂H₃O₂]HfCl₃, where the inhibitor's group is in square brackets", "r²SCAN+rVV10": {"reaction_energy_with_the_by_product_in_the_gas_eV": 0.06}}]}}}